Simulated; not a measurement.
{"formula": "V2PtGa", "space_group": "P4/mmm", "property": "magnetocrystalline anisotropy and orbital moments", "method": {"name": "r²SCAN with spin–orbit coupling, in the projected form, by second variation, summed by tetrahedra, without the spins' canting", "program": "dft", "known_error": "On 20 ferromagnetic metals in our tests, given their measured structures and orders, it had the measured easy direction for 16 and the anisotropy constant within a factor of two for 10, but another order can reverse its sign. r²SCAN has no unique form for spins that can tilt. On 60 random magnets with small cells, in the DFT code but with smearing, older PAW data and coarser k-meshes, the spin–orbit part in its multicollinear form, which we trust less, differed from the projected form's by a median of 21%, and had the other sign for 6."}, "notes": ["In the calculated order, spins are opposed in all of the V–V pairs at 2.63 Å and in none at 3.71 Å. The real crystal's pattern can be another.", "With so heavy an element, second variation can be a third off a self-consistent result.", "The anisotropy is for 0 K, and includes the dipolar energy. We haven't tested the orbital moments against measurements.", "The remaining notes are on the crystal's structure and ground state.", "r²SCAN can give a metal moments that are too large, or that the real one lacks, and can choose the wrong order."], "values": {"anisotropy_constant_MJ_per_m3": -0.77, "anisotropy_energy_meV_per_magnetic_atom": -0.14, "easy_plane_at_right_angles_to": "c", "direction_is_clear_of_the_k_point_error": true, "orbital_moments_μB": {"spins along c": {"V": -0.02}, "spins along a": {"V": -0.021}}}, "structure": {"cell": {"a": 3.713, "c": 4.152}, "sites": [["V", "2e", 0, 0.5, 0.5], ["Pt", "1a", 0, 0, 0], ["Ga", "1c", 0.5, 0.5, 0]], "relaxed_in": "r²SCAN", "starting_structure": "a calculated one from the Alexandria database"}, "ground_state": {"method": "r²SCAN", "program": "dft", "energy_above_hull_meV_per_atom": 18, "magnetic_order": "antiferromagnetic"}, "notes_on_the_results": {"notes": ["Spin–orbit coupling is added to the collinear state by second variation. In r²SCAN the spin moments within atomic spheres are V ±1.50 μB.", "The spins lie in the plane at right angles to c. Along c they cost 0.137 meV per magnetic atom more, so K = −0.77 MJ/m³, to within about 0.30 from the k-points and how they are summed.", "In meV per magnetic atom, the energy along a less that along c is made of −0.146 from spin–orbit coupling in second variation with smearing, −0.009 from removing the smearing and +0.018 from the dipolar fields between the atoms (without a sample's shape). Half the change in each element's spin–orbit energy is V +0.046, Pt −0.198, Ga −0.009. That splits what two elements cause together equally between them, and would add up to the first part if second order were exact.", "Orbital moments are means over a site's atoms, projected on orthogonalised (Löwdin) atomic orbitals, in second variation, and positive where parallel to the atom's spin.", "The dipolar part is summed over the spin density of the run without spin–orbit coupling. It leaves out each atom's field on itself, taking an atom to be all the points that lie nearest to it. With touching spheres as the atoms, it would be +0.019 meV per magnetic atom, in place of +0.018.", "In its projected form, r²SCAN sees the spin density only along the direction that is being tested, so a tilt of the spins away from that direction has no exchange field. Symmetry lets the spins cant when they lie along some of these directions. The projected form leaves out the energy of that canting, which can exceed the whole anisotropy, and reverse its sign.", "The finest k-mesh has 18,522 points. The directions' energies are summed on it by tetrahedra, which have no smearing but converge more slowly with the k-mesh. The density, the spin and orbital moments and the elements' shares have a Gaussian smearing of 0.1 eV. The PAW data and the cutoff, of 627 eV, are the defaults of the DFT code."]}, "run_times": {"this_property": ["r²SCAN single point (4 atoms, 686 k-points, spin-polarised): 16 s on 4 vCPUs (Intel Xeon).", "NumPy and SciPy, dipolar sum over the spin density: 2 s on 4 vCPUs (Intel Xeon).", "r²SCAN single point with force-theorem magnetic anisotropy, continued from the converged state, 2 runs (4 atoms, 686 k-points, spin-polarised): 1.8 min (5,488-point k-mesh for the non-self-consistent bands) and 3.7 min (18,522-point k-mesh for the non-self-consistent bands) on 4 vCPUs (Intel Xeon).", "Together these used 23 vCPU-minutes."]}}